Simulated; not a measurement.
{"formula": "Ba2CaTeO6", "space_group": "Fm-3m", "property": "point defect", "of": {"defect": "Ba vacancy"}, "method": {"name": "HSE06 supercell at one k-point, with the atoms held where r²SCAN left them after a search in PBEsol, and corrected for its size", "program": "VASP 6.6.1, with our DFT code for the band gap and the permittivities, and pydefect 0.10.1 for the correction", "known_error": "This sort of defect wasn't checked systematically, but donors' levels deeper than 0.1 eV were 0.3 eV from measured ones on average, and anion vacancies' 0.5 eV; it binds localised holes less deeply than our study in r²SCAN, by up to 2 eV in the widest gaps."}, "notes": ["VASP then ran HSE06 on four of the defect's structures and on the perfect cell, with the atoms held. Those are the states that were stable in r²SCAN or might become so, and the hybrid hasn't tested any other charge. The valence-band top is the perfect cell's highest level, moved by r²SCAN's step from its k-point to the true top, and the gap of 5.2 eV is HSE06's by our DFT code. These values leave out spin–orbit coupling, which hardly changes the ground state's gap.", "At a charge of 0 or above, the vacancy's holes can bond the anions around it in many ways. So further starting structures brought those anions together, or moved one towards the empty site. The most promising new structures, if any, were also relaxed in r²SCAN, and count where it finds them clearly lower. A still lower one isn't ruled out.", "The remaining notes are on the crystal's structure and ground state.", "The gap in r²SCAN is typically 20 to 30% too narrow, by our tests."], "caution": "Some of these results are doubtful; see the notes after them.", "values": {"host_band_gap_eV": 5.22, "stable_charges": null, "transition_levels": [{"charges": "+2/0", "above_valence_band_eV": null, "below_conduction_band_eV": null}, {"charges": "0/-1", "above_valence_band_eV": null, "below_conduction_band_eV": null}, {"charges": "-1/-2", "above_valence_band_eV": null, "below_conduction_band_eV": null}]}, "structure": {"cell": {"a": 8.409}, "sites": [["Ba", "8c", 0.25, 0.25, 0.25], ["Ca", "4a", 0, 0, 0], ["Te", "4b", 0.5, 0.5, 0.5], ["O", "24e", 0.2705, 0, 0]], "relaxed_in": "r²SCAN", "starting_structure": "a calculated one from the Materials Project"}, "ground_state": {"method": "r²SCAN", "program": "our DFT code", "energy_above_hull_meV_per_atom": 0, "magnetic_order": "none"}, "notes_on_the_results": {"notes": ["Charges from +2 to −2 were calculated, in a supercell of 60 atoms whose images lie 10.3 Å apart. There, at one mean-value k-point, away from Γ, VASP relaxed 22 defect structures with PBEsol, and then, with r²SCAN, the best at each charge that the defect held. A relaxation stops, often at its first step in the second functional, once it is predicted to gain under 4 meV more in the first or 8 meV in the second, and that gain is counted. One that runs out of steps may have up to 50 meV left. The size correction (after Kumagai and Oba) uses a static permittivity of 17.1.", "As the Fermi level rises through the gap, the defect's charge seems to go from +2 to 0, then −1, then −2. (+2/0) isn't settled: at a charge of +1, its electron might trap itself in so polar a crystal, and no distortion that would trap it was calculated. Whatever that state's energy, the charges +2 and 0 cross 0.10 eV above the valence-band top and 5.13 eV below the conduction-band bottom. The charge of 0 may not be stable at all, since the state at a charge of +1 may lie lower. (0/−1) isn't settled: at a charge of −1, the study in r²SCAN, with self-interaction taken out, traps its hole, and the hybrid binds it less than that study does, and by under 0.6 eV if at all, on a structure from that study. The charge of 0 may not be stable at all, since the state at a charge of −1 may lie lower. (−1/−2) isn't settled: at a charge of −1, the study in r²SCAN, with self-interaction taken out, traps its hole, and the hybrid binds it less than that study does, and by under 0.6 eV if at all, on a structure from that study. Whatever that state's energy, the charges 0 and −2 cross 0.54 eV above the valence-band top and 4.69 eV below the conduction-band bottom.", "Counting from the valence-band top, the study from r²SCAN's energies, in the same gap, has (0/−1) not settled; (−1/−2) at 1.03 eV. That study's energy at a charge of −1 isn't plain r²SCAN's, whose self-interaction tends to spread a carrier. The trapped hole's energy is taken from its orbital, as calculated in the same structure without that carrier.", "At a charge of −2, its 12 nearest O (at first 2.98 Å away) move about 0.1 Å outwards. At a charge of 0, its 12 nearest O (at first 2.98 Å away) move by up to 0.3 Å outwards and 0.5 Å inwards, and two O have formed a bond of 1.54 Å. At a charge of +2, its 12 nearest O (at first 2.98 Å away) move by up to 0.3 Å outwards and 0.5 Å inwards, and 4 atoms have between them formed 2 O–O bonds of 1.54 Å.", "With self-interaction taken out, the study in r²SCAN traps a hole 1.03 eV from the valence-band top, at a charge of −1. Methods can differ by half an eV or more on such a carrier, even on one structure.", "These further numbers aren't settled. A state at a charge of −1 isn't counted, since a carrier is bound less than in r²SCAN with its self-interaction taken out. If it is counted, then by HSE06's own states, at +2, 0, −1 and −2, (0/−1) lies 0.49 eV above the valence-band top, and (−1/−2) lies 0.58 eV above the valence-band top.", "The study in r²SCAN has these doubts, which the hybrid hasn't tested. With the Fermi level at the valence-band top, Ca on Ba's site and a distant vacancy of Ca together cost 2.4 eV less, so there this vacancy may turn into such a pair.", "HSE06 often makes so wide a gap too narrow, by a few tenths of an eV or, in the widest, by over 2 eV, so levels may lie further from one edge or both than is given, and one just inside the true gap may be missed."]}, "run_times": {"this_property": ["Our DFT code, HSE06 single point with band energies (10 atoms, 4×4×4 k-mesh, bands at 1 k-point): 30 s on 16 vCPUs (AMD EPYC).", "Our DFT code, r²SCAN single point with band energies (10 atoms, 5×5×5 k-mesh, bands at 4 k-points): 4 s on 4 vCPUs (AMD EPYC).", "Our DFT code, r²SCAN DFPT Γ-point phonons, permittivity and Born charges with their ground state (10 atoms, 4×4×4 k-mesh, further k-points of its own for the field's response): 63 s on 4 vCPUs (Intel Xeon Platinum 8488C).", "pydefect, finite-size charge corrections, 28 runs: 1 to 3 s each on 4 vCPUs, summing to 59 s.", "Its runs, timed or not, include those on the perfect crystal, and the semilocal search for the defect's structures."]}}